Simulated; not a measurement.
{"formula": "La5Al2Sb", "space_group": "I4/mcm", "property": "electric field gradients and quadrupole couplings", "method": {"name": "r²SCAN", "program": "dft", "known_error": "In our tests on 74 crystals, none a known magnet or with a U, 83 quadrupole couplings lay typically 10% from the measured ones, but small ones can be far off, and in four salts with nearly degenerate d orbitals Fe's Mössbauer splittings were mostly 1.6 to 3 times too large."}, "notes": ["The gradients are for atoms at rest. Vzz is the tensor's principal value of largest size. A coupling is the size of eQVzz/h, for the isotope's tabulated quadrupole moment Q (Stone, IAEA, INDC(NDS)-0833, 2021). A site's number counts its element's sites in the structure's order.", "Spin–orbit coupling is left out, which can move the gradients at and beside Sb. In our tests it moved some heavy elements' by next to nothing, and Bi's in Bi₂Se₃ by over half.", "The gradients are those of the magnetic state, whose order, uneven filling of the orbitals or slight distortion can give a site a gradient or an asymmetry that the structure's symmetry forbids. Where it makes a site's atoms differ, the largest is given. An NQR line leaves out the hyperfine field of that order, which would split it.", "The remaining notes are on the crystal's structure and ground state.", "r²SCAN can give a metal moments that are too large, or that the real one lacks, and can choose the wrong order."], "caution": "Some of these results are doubtful; see the notes after them.", "structure": {"cell": {"a": 8.464, "c": 14.126}, "sites": [["La", "4c", 0, 0, 0], ["La", "16l", 0.1726, 0.6726, 0.1485], ["Al", "8h", 0.384, 0.884, 0], ["Sb", "4a", 0, 0, 0.25]], "relaxed_in": "r²SCAN", "starting_structure": "a calculated one from the Alexandria database"}, "values": {"sites": {"La1": {"Vzz_1e21_V_per_m2": 9.68, "asymmetry": 0.0, "isotope": "139La", "quadrupole_coupling_size_MHz": 48.2, "highest_NQR_line_MHz": 10.3}, "La2": {"Vzz_1e21_V_per_m2": 9.57, "asymmetry": 0.12, "isotope": "139La", "quadrupole_coupling_size_MHz": 47.6, "highest_NQR_line_MHz": 10.2}, "Al": {"Vzz_1e21_V_per_m2": -0.58, "asymmetry": 0.95, "isotope": "27Al", "quadrupole_coupling_size_MHz": 2.05, "highest_NQR_line_MHz": 0.548}, "Sb": {"Vzz_1e21_V_per_m2": -1.36, "asymmetry": 0.0, "Vzz_axis": "along c (towards a neighbouring La)", "isotope": "121Sb", "quadrupole_coupling_size_MHz": 17.9, "highest_NQR_line_MHz": 5.36}}}, "ground_state": {"method": "r²SCAN", "program": "dft", "energy_above_hull_meV_per_atom": 27, "magnetic_order": "ferromagnetic"}, "notes_on_the_results": {"notes": ["By Löwdin's projections, Sb's p orbital along the axis of Vzz holds 1.28 electrons, and the two across it 1.25 each on average. These counts move charge from anions to cations, so they compare only between sites with like neighbours, and to about 0.03 electron. In our tests an imbalance of under 0.2 electron followed the gradient poorly.", "At La1, La2 and Al, a coarser mesh of k-points may change the gradient by up to a quarter, or by 0.04 × 10²¹ V/m² where it is small.", "Where the asymmetry is near 1, Vzz's sign and axis say little."]}, "run_times": {"this_property": ["r²SCAN single point with electric field gradients, 2 runs (16 atoms, spin-polarised): 41 s (200 k-points) and 2.0 min (432 k-points) on 16 vCPUs (AMD EPYC).", "r²SCAN single point (16 atoms, 200 k-points, spin-polarised): 71 s on 16 vCPUs (AMD EPYC).", "Together these used 62 vCPU-minutes."]}}